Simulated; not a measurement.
{"formula": "Y5Rh4Ga", "space_group": "P4/mmm", "property": "optical response and colour of a metal", "method": {"name": "r²SCAN", "program": "dft", "known_error": "In our tests on 21 metals, its reflectance near 633 nm missed the measured one by 4 percentage points in the median, but by 19 to 28 in copper, TiN and AuAl₂, and in an earlier test by 38 in VN."}, "notes": ["The spectrum is that of independent particles, without local fields or spin–orbit coupling. The free electrons' damping isn't calculated, but taken as 0.1 eV. The transitions between bands are smeared by 0.1 eV, and their lifetimes, which would smooth peaks and dips, are left out.", "A reflectance is a flat surface's at normal incidence, and the colour is that of its mirror reflection in daylight. They and ε are means over polarisations. The film is free-standing and has that mean ε, and the sunlight is AM1.5G. The sphere is far smaller than the wavelength, and a value for a range is a mean over photon energy.", "The lowest plasmon is taken as the first energy at which ε₁ rises through zero with an ε₂ under 2, or under 5 if that zero is sharp. The strongest peak of energy loss can lie far higher. Over 8 eV ε₁ often grazes zero, so the plasmon can be many eV wide, and another zero could have counted. Its energy hasn't been tested against measurement."], "values": {"unscreened_plasma_energy_of_free_electrons_eV": 3.98, "polarisation_of_plasmon_and_onset": "none, as they are those of the mean ε", "lowest_plasmon_eV": 11.55, "interband_onset_eV": null, "reflectance_percent": {"450 nm": 40, "550 nm": 42, "633 nm": 53, "650 nm": 55}, "permittivity_at_633_nm": {"ε1": -4.2, "ε2": 12}, "interband_ε2": {"0.5 eV": 75, "0.75 eV": 56, "1 eV": 32, "1.25 eV": 25, "1.5 eV": 17, "2 eV": 11, "3 eV": 10, "5 eV": 9.5}, "plasmonic_quality_−ε1/ε2_at_633_nm": 0.36, "colour_CIELAB": {"L*": 73, "a*": 7, "b*": 6, "C*": 9}, "sunlight_absorbed_by_an_opaque_piece_percent": 41, "daylight_through_a_10_nm_film_percent": 40, "width_of_hyperbolic_range_eV": 0.0, "absorption_of_a_small_sphere_in_water_um2_per_um3": {"400 to 700 nm": 21, "700 to 1350 nm": 6.3}, "mean_interband_ε2_from_800_to_2500_nm": 38}, "structure": {"cell": {"a": 3.449, "c": 17.249}, "sites": [["Y", "1a", 0, 0, 0], ["Y", "2g", 0, 0, 0.196], ["Y", "2g", 0, 0, 0.3913], ["Rh", "2h", 0.5, 0.5, 0.0982], ["Rh", "2h", 0.5, 0.5, 0.2954], ["Ga", "1d", 0.5, 0.5, 0.5]], "relaxed_in": "r²SCAN", "starting_structure": "a calculated one from the Alexandria database"}, "ground_state": {"method": "r²SCAN", "program": "dft", "energy_above_hull_meV_per_atom": 25, "magnetic_order": "none"}, "notes_on_the_results": {"notes": ["The mean ε₁ first rises through zero at 2.28 eV, but with an ε₂ of 9.8 that is too damped to count as a plasmon. The lowest zero that is sharp, or has little loss, is the plasmon at 11.55 eV.", "Up to 8 eV, the mean ε₂ of the transitions between bands has a local peak of 12 at 4.3 eV. It is already over 1 at 0.3 eV, the lowest energy that is looked at, so no onset is given. A clear window, in which it stays under 1 just above the plasmon, is looked for only where the plasmon lies under 5 eV.", "At 633 nm, depending on the polarisation, it reflects 54% across c and 52% along c, a contrast of 3 points by the unrounded values.", "The absorption of a small sphere of it in water has no strong, clear peak between 0.5 and 5 eV, but rises to 55 μm² per μm³ by 5 eV. The sphere's plasmon needs ε₁ near −3.5 and a small ε₂."]}, "run_times": {"this_property": ["r²SCAN single point with independent-particle optics (10 atoms, 324 k-points, 162-point k-mesh for the optics, 176 bands, k·p interpolation between the k-points): 1.9 min on 4 vCPUs (AMD EPYC)."]}}